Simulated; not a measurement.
{"material": "amorphous Ti₄₈La₃₂Nb₂₀ oxide", "family": "optical oxide films and glasses", "design": {"base": "Ti", "second": "Nb", "second_percent": 20, "third": "La", "third_percent": 32, "fourth": null, "fourth_percent": 0}, "nominal_atomic_percent": {"La": 10.88, "Nb": 6.8, "O": 65.99, "Ti": 16.33}, "method": "One cell of this glass, which learned potentials quenched from the melt and DFT then relaxed. One cell's values scatter about the glass's. Springs kept the hot anions from pairing. So fast a quench leaves more disorder than a real glass has, and the composition may really crystallise or unmix. VASP then calculated the cells in r²SCAN+rVV10 at one k-point, without spin. A cell counts as relaxed if no force is over 0.15 eV/Å. A learned potential proposes how the ions follow a strain or a field, and directions in which it slides are pinned. That can leave one cell's modulus a fifth too high. The moduli are Voigt's averages, an upper bound. Neighbours are counted within 1.32 times the cation's usual distance to its three nearest anions, and their means are over the cations. The mean bond length averages each kind of bond's median. The formation energy is from the elements' crystals and molecules, whose runs had their own cutoff and k-meshes, with no correction. The electrons' responses are plain r²SCAN's. The spectrum is of independent electrons on a finer mesh, with the empty bands raised by HSE06's shift. Tauc's line is fitted where α is 30,000 to 200,000 per cm, and no gap is given where it ends well below the cells' lowest transitions. The index is at 633 nm, from ε∞ in a finite field, with that spectrum's dispersion.", "check_against_measurements": {"summary": "Against measurements on dense films and bulk glasses of oxides and oxynitrides, this method's mean error, and its root-mean-square error in a change, were: density 1% low and 5% (45 cases); Young's modulus 18% low and 21% (29 cases); index 1% high and 3% (34 cases); dielectric constant κ 3% low and 37% (76 cases); Tauc gap 13% low and 23% (31 cases, and 1 with no value). Over amorphous materials of all sorts, they were 1% high and 2% for 50 bond lengths, and 1% high and 13% for 53 coordination numbers. No formation energy or thermal conductivity was compared.", "properties": {"density": {"bar": "met", "least_change_taken_as_resolved": "12%"}, "Young's modulus": {"bar": "missed, with an error in a change of 21% (23% among films), against a bar of 11% and 64% for predicting no change", "least_change_taken_as_resolved": "26%"}, "refractive index": {"bar": "missed, with an error in a change of 4.1% among films, against a bar of 3.5% and 19% for predicting no change", "least_change_taken_as_resolved": "7%"}, "dielectric constant κ": {"bar": "missed, with an error in a change of 37% (45% among films), against a bar of 15% and 90% for predicting no change", "least_change_taken_as_resolved": "57%"}, "Tauc gap": {"bar": "missed, with an error in a change of 23%, against a bar of 9% and 39% for predicting no change", "least_change_taken_as_resolved": "26%"}, "mean bond length": {"bar": "missed, with an error in a change of 2.7% among films, against a bar of 2% and 22% for predicting no change", "least_change_taken_as_resolved": "4%"}, "mean coordination number": {"bar": "missed, with an error in a change of 13% (15% among films), against a bar of 10% and 69% for predicting no change", "least_change_taken_as_resolved": "17%"}}}, "known_limit": "In the comparison with measurements, five of nine films with much La or Zr had a calculated κ of 1.6 to 1.8 times the measured one, though two of LaLuO₃ had a third too little. So a rise in κ that comes from adding either may not be real.", "atoms_in_the_cell": {"La": 11, "Nb": 7, "O": 66, "Ti": 16}, "density_g_per_cm3": 4.929, "youngs_modulus_gpa": 86.627, "mean_coordination": 6.118, "mean_bond_length_angstrom": 2.157, "formation_energy_ev_per_atom": -3.392, "static_dielectric_constant": 25.233, "refractive_index": 2.186, "tauc_gap_ev": 4.241, "bulk_modulus_gpa": 77.055, "shear_modulus_gpa": 32.997, "electronic_dielectric_constant": 4.564, "hse06_gap_between_levels_at_gamma_ev": 4.47, "failures": [], "structure_from_the_learned_potential": {"cubic_cell_side_angstrom": 11.061, "positions_angstrom": {"La": [[9.452, 9.031, 10.826], [5.727, 6.937, 1.969], [8.038, 3.283, 2.787], [10.911, 6.022, 7.335], [2.059, 6.686, 10.163], [4.278, 1.883, 1.645], [0.821, 3.251, 4.788], [5.98, 9.33, 5.126], [2.57, 7.221, 5.149], [9.299, 5.042, 10.398], [3.446, 4.229, 7.41]], "Nb": [[5.057, 4.197, 4.065], [6.983, 4.484, 7.106], [3.363, 1.185, 5.986], [2.692, 5.179, 2.12], [9.567, 1.448, 10.384], [3.325, 9.356, 2.41], [10.259, 6.05, 3.048]], "O": [[3.873, 10.972, 10.846], [1.074, 5.918, 3.159], [5.607, 7.29, 10.749], [5.96, 3.922, 8.492], [1.903, 7.699, 7.501], [10.889, 6.565, 9.66], [1.588, 5.226, 6.034], [8.368, 2.818, 9.709], [6.229, 1.29, 9.211], [3.827, 10.991, 2.879], [4.217, 8.432, 6.451], [10.94, 10.042, 6.258], [8.393, 1.17, 3.589], [9.515, 4.878, 1.626], [3.562, 5.47, 3.987], [4.14, 1.887, 7.596], [3.145, 6.851, 1.402], [10.147, 9.567, 8.519], [8.482, 0.017, 9.851], [8.815, 10.056, 1.835], [1.963, 9.51, 1.046], [3.628, 2.933, 5.181], [4.838, 10.383, 8.59], [6.17, 6.477, 7.912], [7.191, 9.139, 7.432], [8.443, 9.645, 4.982], [4.836, 9.087, 1.223], [11.028, 2.87, 10.553], [8.981, 1.672, 1.044], [2.33, 10.598, 6.916], [6.567, 5.141, 3.485], [4.474, 2.589, 10.38], [2.158, 1.261, 9.36], [1.544, 4.693, 0.687], [4.455, 4.401, 1.96], [8.286, 0.309, 7.281], [10.372, 3.53, 7.671], [6.53, 2.386, 0.928], [4.771, 0.197, 5.451], [4.363, 8.175, 3.618], [2.139, 3.3, 2.707], [10.258, 1.68, 5.605], [3.943, 5.438, 9.465], [7.197, 8.203, 3.276], [9.515, 7.517, 1.796], [9.782, 4.705, 4.255], [1.738, 2.484, 7.0], [1.956, 1.436, 0.928], [3.718, 8.266, 9.43], [6.715, 9.523, 10.11], [10.684, 10.421, 3.504], [10.633, 1.143, 8.424], [10.814, 2.247, 2.586], [5.719, 2.581, 3.528], [7.861, 3.039, 6.4], [8.24, 7.242, 9.752], [1.823, 0.97, 4.682], [10.008, 7.506, 4.234], [5.514, 4.769, 5.911], [1.949, 9.18, 4.004], [1.604, 9.757, 9.337], [10.949, 0.041, 10.987], [1.532, 4.471, 8.801], [9.232, 7.759, 6.929], [8.473, 5.479, 7.736], [6.742, 4.802, 10.751]], "Ti": [[6.406, 2.893, 10.327], [1.778, 10.926, 10.852], [5.646, 5.886, 9.656], [7.795, 7.397, 8.06], [0.496, 10.545, 8.068], [4.943, 9.263, 10.398], [9.36, 1.958, 7.007], [9.605, 0.59, 2.546], [0.886, 10.48, 4.739], [4.107, 1.096, 9.315], [9.055, 9.641, 6.663], [0.908, 2.823, 1.297], [8.911, 8.75, 3.219], [6.927, 10.754, 8.706], [3.173, 9.029, 7.795], [0.844, 2.809, 8.573]]}}, "structure_relaxed_by_dft": {"cubic_cell_side_angstrom": 11.046, "positions_angstrom": {"La": [[9.411, 8.992, 10.81], [5.726, 6.867, 1.959], [8.018, 3.283, 2.797], [10.896, 6.009, 7.323], [2.044, 6.669, 10.141], [4.274, 1.847, 1.649], [0.871, 3.275, 4.765], [5.966, 9.343, 5.073], [2.596, 7.207, 5.171], [9.285, 5.02, 10.372], [3.457, 4.208, 7.424]], "Nb": [[5.025, 4.172, 4.068], [6.962, 4.487, 7.076], [3.358, 1.172, 5.988], [2.688, 5.183, 2.118], [9.555, 1.433, 10.361], [3.322, 9.282, 2.411], [10.24, 6.035, 3.05]], "O": [[3.86, 10.951, 10.826], [1.071, 5.88, 3.166], [5.612, 7.292, 10.723], [5.963, 3.912, 8.479], [1.892, 7.726, 7.479], [10.852, 6.583, 9.658], [1.598, 5.227, 6.038], [8.347, 2.798, 9.706], [6.207, 1.278, 9.228], [3.847, 10.915, 2.882], [4.229, 8.441, 6.438], [10.911, 10.071, 6.235], [8.403, 1.174, 3.613], [9.414, 4.91, 1.628], [3.521, 5.433, 3.988], [4.133, 1.886, 7.595], [3.137, 6.866, 1.424], [10.133, 9.548, 8.496], [8.469, 0.014, 9.822], [8.791, 10.054, 1.842], [1.962, 9.466, 1.031], [3.61, 2.945, 5.187], [4.817, 10.367, 8.569], [6.147, 6.471, 7.88], [7.191, 9.131, 7.421], [8.427, 9.633, 4.948], [4.837, 9.062, 1.221], [11.007, 2.858, 10.557], [8.977, 1.647, 1.048], [2.334, 10.606, 6.88], [6.563, 5.121, 3.541], [4.46, 2.596, 10.38], [2.159, 1.293, 9.359], [1.513, 4.701, 0.696], [4.47, 4.425, 1.966], [8.271, 0.317, 7.255], [10.343, 3.544, 7.71], [6.526, 2.385, 0.941], [4.798, 0.245, 5.447], [4.375, 8.118, 3.617], [2.19, 3.272, 2.672], [10.266, 1.726, 5.603], [3.948, 5.441, 9.457], [7.184, 8.165, 3.246], [9.526, 7.53, 1.777], [9.781, 4.68, 4.249], [1.727, 2.483, 6.999], [1.945, 1.401, 0.936], [3.709, 8.244, 9.415], [6.712, 9.524, 10.096], [10.699, 10.417, 3.485], [10.612, 1.152, 8.415], [10.808, 2.279, 2.584], [5.688, 2.556, 3.528], [7.842, 3.041, 6.379], [8.202, 7.226, 9.731], [1.842, 0.972, 4.652], [9.978, 7.48, 4.228], [5.472, 4.783, 5.915], [1.95, 9.141, 3.991], [1.633, 9.773, 9.294], [10.932, 0.008, 10.95], [1.529, 4.482, 8.803], [9.21, 7.751, 6.884], [8.455, 5.478, 7.728], [6.727, 4.804, 10.748]], "Ti": [[6.385, 2.893, 10.32], [1.778, 10.889, 10.857], [5.655, 5.885, 9.631], [7.777, 7.382, 8.03], [0.485, 10.535, 8.052], [4.945, 9.226, 10.392], [9.342, 1.979, 6.993], [9.597, 0.596, 2.551], [0.906, 10.467, 4.727], [4.092, 1.096, 9.313], [9.036, 9.632, 6.636], [0.922, 2.822, 1.294], [8.888, 8.729, 3.197], [6.913, 10.744, 8.683], [3.19, 9.036, 7.792], [0.851, 2.808, 8.576]]}}, "run_times": ["melt and quench on the learned potential PET-MAD-S 1.6 (with VASP's single points, to correct its pressure), 6 runs (100 to 103 atoms): 5,278 to 10,939 s each on 4 vCPUs (AMD EPYC, Intel Xeon).", "r²SCAN+rVV10 relaxation in VASP, 6 runs (100 to 103 atoms): 1,056 to 2,836 s each on 16 vCPUs (AMD EPYC, Intel Xeon).", "r²SCAN response to a field in VASP, 4 runs (100 to 103 atoms): 2,332 to 4,743 s each on 16 vCPUs (AMD EPYC, Intel Xeon).", "r²SCAN+rVV10 force constants in VASP, 4 runs (100 to 103 atoms): 990 to 1,587 s each on 16 vCPUs (AMD EPYC).", "r²SCAN+rVV10 elastic constants in VASP, 5 runs (100 to 103 atoms): 1,366 to 3,740 s each on 16 vCPUs (AMD EPYC, Intel Xeon).", "HSE06 levels in VASP, 4 runs (100 to 103 atoms): 352 to 625 s each on 16 vCPUs (AMD EPYC, Intel Xeon).", "r²SCAN optical spectrum in VASP, 4 runs (100 to 103 atoms): 1,161 to 1,531 s each on 16 vCPUs (AMD EPYC).", "r²SCAN response to a field in VASP (again, by damped steps, as the Born charges had missed their sum rule) (103 atoms): 7,675 s on 16 vCPUs (AMD EPYC).", "r²SCAN+rVV10 elastic constants in VASP, with no result: 2,805 s on 16 vCPUs (AMD EPYC)."]}